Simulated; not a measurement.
{"formula": "C4H7CuNO5", "space_group": "P2_1/c", "property": "band gap and magnetic moments under pressure", "method": {"name": "r²SCAN+rVV10, from cells of slightly less and more volume with the shape and atoms relaxed, at 0 K", "program": "dft", "known_error": "In our tests of r²SCAN on nine mostly stiff crystals without moments, the gap's dE/d ln V was on average 1.0 eV from the measured one and its dE/dP 7 meV per GPa, though a soft crystal's error per GPa can be many times that, and those tests say nothing of a magnet's slopes."}, "notes": ["Its molecules, chains or layers are only weakly bound to one another, so the modulus, and any slope per GPa, is rough.", "The remaining notes are on the crystal's structure and ground state.", "r²SCAN binds monovalent Cu in oxides too weakly against divalent Cu and the metal, by about 0.1 eV for each Cu atom in our test against measurement. So it makes Cu₂O unstable against CuO and Cu, though the real one is stable.", "Without a U, the gap in r²SCAN+rVV10 of a compound with moments on an open d shell can be several times too narrow.", "r²SCAN+rVV10 can choose the wrong magnetic order, or give one to a crystal that really has none."], "caution": "Some of these results are doubtful; see the notes after them.", "structure": {"cell": {"a": 5.664, "b": 9.86, "c": 11.758, "beta": 99.49}, "sites": [["N", "4e", 0.0455, 0.1514, 0.2478], ["H", "4e", 0.0134, 0.5111, 0.3882], ["H", "4e", -0.0671, 0.2095, 0.287], ["H", "4e", -0.0266, 0.5441, 0.8086], ["H", "4e", 0.267, 0.6078, 0.3745], ["H", "4e", 0.1465, 0.0624, 0.4106], ["H", "4e", 0.3498, 0.2342, 0.9533], ["H", "4e", 0.4047, 0.6864, 0.5826], ["Cu", "4e", 0.3384, 0.2399, 0.7303], ["C", "4e", -0.0008, 0.2039, 0.0402], ["C", "4e", 0.0735, 0.6129, 0.3688], ["C", "4e", 0.116, 0.0317, 0.3199], ["C", "4e", 0.3486, 0.5272, 0.7919], ["O", "4e", 0.1167, 0.7036, 0.5593], ["O", "4e", 0.1926, 0.2276, 0.5678], ["O", "4e", 0.374, 0.6548, 0.806], ["O", "4e", 0.4183, 0.1851, 0.894], ["O", "4e", 0.4973, 0.0504, 0.2594]], "relaxed_in": "r²SCAN+rVV10", "starting_structure": "a measured one from the Crystallography Open Database"}, "values": {"gap_slope_with_pressure_meV_per_GPa": -12.7, "gap_slope_with_log_volume_eV": 0.31, "least_direct_gap_slope_with_log_volume_eV": 0.09, "log_moment_slope_with_log_volume": 0.02, "hydrostatic_bulk_modulus_GPa": 24.1}, "ground_state": {"method": "r²SCAN+rVV10", "program": "dft", "energy_above_hull_meV_per_atom": 144, "band_gap_eV": 1.66, "magnetic_order": "ferromagnetic", "kind_of_order_is_decided_in_this_method": false}, "notes_on_the_results": {"notes": ["With 2% less and more volume (steps of 0.02 in ln V), and the shape and atoms relaxed, in the same magnetic order, the pressure changes by +0.52 and −0.45 GPa, which is a bulk modulus of 24.1 GPa. Each 1% of volume changes a by 0.23%, b by 0.37% and c by 0.41%, and the angles too.", "The r²SCAN+rVV10 gap changes by −6 meV when squeezed and by +7 meV when stretched, so dE/d ln V is 0.31 eV and dE/dP is −12.7 meV per GPa.", "The least direct gap changes by −1 meV when squeezed and by +2 meV when stretched, so its dE/d ln V is 0.09 eV and its dE/dP is −3.6 meV per GPa.", "The integral of the spin density's size, which is 0.06 μB per atom, changes by −0.04% when squeezed and by +0.04% when stretched, so d ln m/d ln V is 0.02. The net moment doesn't change.", "A slope of under 1 eV in the volume is within the method's error, so even its sign is unsure.", "The remaining notes are on the crystal's structure and ground state.", "The crystal's relaxation moved far from the starting structure.", "Its volume ends 7% smaller and its cell's a ends 14% shorter than in the measured structure from which it began. The calculation leaves out thermal and zero-point expansion.", "The magnetic order is undecided, since the lowest states are too close to rank with confidence.", "The gap depends on the order: in r²SCAN+rVV10 and on the same k-points, another state, with opposed spins and no net moment, has a gap that is 0.15 eV wider."]}, "run_times": {"this_property": ["r²SCAN+rVV10 relaxation in a fixed cell, 9 runs (72 atoms, 72 k-points, spin-polarised): from 51 s (2 steps) to 6.9 min (8 steps) on 16 vCPUs, summing to 26 min.", "r²SCAN+rVV10 single point with band energies, 3 runs (72 atoms, 72 k-points, bands at 74 k-points, spin-polarised): 52 to 64 s each on 16 vCPUs (AMD EPYC), summing to 3.0 min.", "Together these used 7.7 vCPU-hours."]}}